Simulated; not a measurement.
{"formula": "Ba3Ta2MoO9", "space_group": "P-3m1", "property": "lattice thermal conductivity", "of": {"temperature_K": 600}, "method": {"name": "the phonons' Boltzmann equation with three-phonon, four-phonon and isotope scattering but none by electrons or spins, and wave-like tunnelling between branches, on forces from r²SCAN+U", "program": "The DFT code, phono3py 4.13 and FourPhonon 1.3, with our own scripts for the force constants", "known_error": "In our test on six metals, against the lattice's part in published calculations that have the electrons' scattering, three came within 15% and three were about 2 to 4 times too high, and four carbides and nitrides that we checked for their high values were 4 to 9 times too high."}, "notes": ["The crystal is taken as perfectly ordered, and any mixing of its elements on one kind of site, as in a solid solution, would usually lower the conductivity, and greatly if their masses differ widely.", "The conductivity is a mean over directions, for the perfect lattice as it is at 0 K, whether or not that survives to this temperature.", "The force constants were fitted to the forces in 84 randomly displaced supercells, without the long-range forces of Born charges, which need a gap.", "The forces are those of the ferromagnetic state that was calculated, at 0 K. Heat that the spins carry is left out, and so is their scattering of phonons. That scattering would lower the lattice's part, above all where the spins are disordered.", "The strongest bonds set the cubic forces' share, which says little of a loosely held atom.", "The carriers' medians are weighted by the heat that each mode carries, and that of the free path needn't be the product of the other two. These medians follow whichever modes still carry the heat, so more scattering can raise them.", "Branches are counted from the lowest at each wavevector.", "The phonons' mesh has 567 wavevectors, and a listed mode's share of the heat is that of all its equivalent wavevectors together. The modes nearest Γ also stand for the longer waves that the mesh misses, so their shares, and those of the lowest frequencies, depend on the mesh.", "Tunnelling between branches is in the conductivity, and is left out of the shares of the heat and of the medians.", "An element's sites are numbered in the order in which the structure lists them.", "The heat capacity and the diffusivity too are the vibrations' alone.", "The supercells' electrons are smeared by 0.2 eV, which weakens any anomaly that comes from the Fermi surface.", "Wavevectors q are in the reciprocal axes of the conventional cell.", "The values leave out spin–orbit coupling.", "The remaining notes are on the crystal's structure and ground state.", "r²SCAN+U can choose the wrong magnetic order, or give one to a crystal that really has none."], "caution": "Some of these results are doubtful; see the notes after them.", "structure": {"cell": {"a": 5.806, "c": 7.126}, "sites": [["Ba", "1a", 0, 0, 0], ["Ba", "2d", "1/3", "2/3", 0.3382], ["Ta", "2d", "1/3", "2/3", 0.8316], ["Mo", "1b", 0, 0, 0.5], ["O", "3e", 0.5, 0, 0], ["O", "6i", 0.1713, 0.8287, 0.6749]], "relaxed_in": "r²SCAN+U (U = 2.7 eV on Mo)", "starting_structure": "a calculated one from the Alexandria database"}, "values": {"conductivity_W_per_m_K": 4.2, "conductivity_by_axis_W_per_m_K": {"a": 4.2, "b": 4.2, "c": 4.2}, "isotopically_pure_conductivity_W_per_m_K": 4.2, "conductivity_in_100_nm_grains_W_per_m_K": 3.3, "frequency_below_which_heat_is_carried_in_100_nm_grains_cm-1": {"50%": 92, "90%": 328}, "percent_of_heat_by_the_lowest_three_branches_in_100_nm_grains": 49, "lattice_thermal_diffusivity_mm2_per_s": 1.5, "isochoric_heat_capacity_MJ_per_m3_K": 2.82, "heat_carriers": {"median_free_path_nm": 15, "median_speed_km_per_s": 2.7, "median_lifetime_ps": 5.4, "percent_of_heat_capacity_that_carries_half_the_heat": 1.1}, "frequency_below_which_heat_is_carried_cm-1": {"50%": 72, "90%": 303}, "percent_of_heat_by_frequency_cm-1": {"0 to 50": 34, "50 to 100": 29, "100 to 150": 13, "150 to 200": 8, "200 to 250": 4, "250 to 300": 3, "300 to 350": 4, "350 to 400": 3, "over 400": 3}, "percent_of_heat_by_branch": {"1": 21, "2": 18, "3": 21, "4": 1, "5": 1, "6": 1, "7 to 45": 37}, "modes_that_carry_the_most_heat": [{"branch": 3, "at": "q = (1/9, 0, 0)", "equivalent_wavevectors": 6, "frequency_cm-1": 43, "speed_km_per_s": 5.6, "lifetime_ps": 18, "percent_of_heat": 6.1}, {"branch": 1, "at": "q = (1/9, 0, 0)", "equivalent_wavevectors": 6, "frequency_cm-1": 25, "speed_km_per_s": 3.3, "lifetime_ps": 34, "percent_of_heat": 4.0}, {"branch": 2, "at": "q = (1/9, 0, 0)", "equivalent_wavevectors": 6, "frequency_cm-1": 27, "speed_km_per_s": 3.5, "lifetime_ps": 27, "percent_of_heat": 3.6}, {"branch": 3, "at": "q = (1/9, 0, 1/7)", "equivalent_wavevectors": 6, "frequency_cm-1": 58, "speed_km_per_s": 5.3, "lifetime_ps": 12, "percent_of_heat": 3.0}, {"branch": 3, "at": "q = (0, 0, 1/7)", "equivalent_wavevectors": 2, "frequency_cm-1": 39, "speed_km_per_s": 5.6, "lifetime_ps": 26, "percent_of_heat": 2.9}, {"branch": 1, "at": "q = (0, 1/9, 1/7)", "equivalent_wavevectors": 6, "frequency_cm-1": 31, "speed_km_per_s": 3.1, "lifetime_ps": 27, "percent_of_heat": 2.2}, {"branch": 1, "at": "q = (1/9, 0, 1/7)", "equivalent_wavevectors": 6, "frequency_cm-1": 32, "speed_km_per_s": 3.2, "lifetime_ps": 23, "percent_of_heat": 2.1}, {"branch": 3, "at": "q = (0, 1/9, 1/7)", "equivalent_wavevectors": 6, "frequency_cm-1": 59, "speed_km_per_s": 5.1, "lifetime_ps": 8.7, "percent_of_heat": 2.0}], "heat_capacity_weighted_anharmonic_linewidth_percent_of_frequency": 2.9, "cubic_forces_at_classical_thermal_displacements_percent_of_harmonic": 21, "four_phonon_percent_of_heat_carrying_phonons_scattering": 9, "tunnelling_percent_of_conductivity": 12}, "ground_state": {"method": "r²SCAN+U", "program": "dft", "energy_above_hull_meV_per_atom": 54, "magnetic_order": "ferromagnetic"}, "notes_on_the_results": {"notes": ["In r²SCAN+U the crystal has no gap, or one of under 0.1 eV. Heat that electrons carry, which is most of a good metal's, is left out, and so is their scattering of phonons. In our test, InAs, InSb and black phosphorus, whose calculated gaps are under 0.1 eV, came within 13% of their measured conductivities. Cu, TiC and θ-TaN came within 15% of the lattice's part in published calculations that have that scattering, but W was 4 times as high. Al was about 2 to 3.5 times as high as published even without it. TiN, HfN, TaC and NbC, which were checked for their high values, were 4 to 9 times as high as published lattice parts.", "The conductivity would be 9% higher without four-phonon scattering, and unchanged in the relaxation-time approximation.", "Our own correction for the longest sound waves, which phono3py's mesh samples poorly, gives 11% of the conductivity.", "The grains' walls are taken to scatter every phonon. The conductivity in grains includes 0.51 W/(m K) of tunnelling, which was calculated again with the walls' scattering added to the modes' widths.", "Tunnelling isn't calculated again for the mean values without four-phonon scattering and with one isotope of each element, but is held at 0.51 W/(m K).", "By the fitted force constants, the lowest optical mode at Γ is 103 cm⁻¹, moving the atoms mostly along c, with 89% of its kinetic energy on Ba (89% on Ba2) and 11% on Ta; and the lowest mode of the waves that double the cell, at A, is 70 cm⁻¹, moving the atoms mostly perpendicular to c, with 58% of its kinetic energy on Ba (36% on Ba1 and 22% on Ba2) and 35% on Ta. A mode can be low because its atoms are heavy, so these shares needn't show which atom is held most loosely.", "A separate calculation of its harmonic spectrum, by frozen waves, found no imaginary mode at its own wavevectors.", "The remaining notes are on the crystal's structure and ground state.", "The lowest calculated mixture of competing phases rests on the fitted energy of Mo, with which that metal's compounds are usually off by 0.1 eV for each of its atoms, and seldom by over 0.3. Alloys and other metal-rich compounds of Mo are left out in r²SCAN+U, and one of them might lower the mixture.", "The Mo ions lie on a symmetry axis and, by a rough count from the net moment, may have their d level partly filled, and no run started from a Jahn–Teller distortion that alternates from ion to ion. So r²SCAN+U could have missed a gap that needs such a distortion, or an order of the orbitals or charges.", "The ground state's Fermi level lies about 0.8 eV above a gap of about 1.3 eV, with 1 electron between them for every 15 atoms.", "The crystal comes out as a metal with its U, which suits insulators: a U favours moments, and an order of charges or orbitals that would open a gap can be missed."]}, "run_times": {"this_property": ["Drawing of randomly displaced supercells: 2 s on 4 vCPUs (AMD EPYC).", "r²SCAN+U single point, 88 runs (spin-polarised): from 43 s (45 atoms, 3×3×3 k-mesh) to 8.5 min (75 atoms, 30 k-points) on 16 vCPUs, summing to 2.5 h.", "phono3py and FourPhonon, phonon Boltzmann transport with three-phonon scattering and randomly sampled four-phonon processes, after a fit of force constants to given forces (15 atoms, 567 three-phonon q-points): 3.3 min on 16 vCPUs (Intel Xeon).", "Together these used 40 vCPU-hours."]}}